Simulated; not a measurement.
{"formula": "AgAsO2", "space_group": "C2", "property": "dielectric response", "method": {"name": "r²SCAN perturbation theory, at 0 K", "program": "dft", "known_error": "In our tests against measurements, in r²SCAN, electronic permittivities under 5, in transition metals' compounds, were typically 10% off (4 crystals), and static ones under 20 were 4% off (85, mostly measured at room temperature)."}, "notes": ["The indices and the reflectance, at normal incidence, hold well below the gap and above the vibrations, and the polarisability is by Clausius and Mossotti's relation. A single permittivity is a mean over directions, and the single index and the reflectance follow from the mean electronic permittivity. The principal indices are listed lowest first, and the birefringence is their spread.", "Tensors have x along a and y in the plane of a and b, and a Born tensor is that of the atom at its site's listed position, with a row for each direction of the field. An element's sites are numbered in the structure's order.", "The listed frequencies are harmonic, at Γ and transverse, with each degenerate set given once. Stability away from Γ wasn't calculated.", "The static permittivity is for a cell that keeps its shape, so it leaves out any part from a piezoelectric strain.", "The remaining notes are on the crystal's structure and ground state.", "r²SCAN puts Cu's and Ag's filled d levels too high, so such a compound's gap is typically 0.8 to 1.5 eV too narrow, and can close."], "structure": {"cell": {"a": 9.373, "b": 4.515, "c": 6.743, "beta": 110.75}, "sites": [["Ag", "4c", 0.1142, 0, 0.3272], ["As", "4c", 0.1657, 0.9406, 0.8324], ["O", "4c", 0.2131, 0.5579, 0.9033], ["O", "4c", 0.2255, 0.4964, 0.3197]], "relaxed_in": "r²SCAN", "starting_structure": "a calculated one from the Materials Project"}, "values": {"static_permittivity": 8.48, "electronic_permittivity": 4.05, "ionic_permittivity": 4.43, "refractive_index": 2.01, "principal_refractive_indices": [1.948, 2.025, 2.063], "birefringence": 0.115, "reflectance_below_the_gap": 0.113, "electronic_polarisability_Å3_per_formula_unit": 8.03, "static_permittivity_tensor": [[6.36, 0, -0.66], [0, 10.8, 0], [-0.66, 0, 8.25]], "electronic_permittivity_tensor": [[4.19, 0, 0.08], [0, 3.8, 0], [0.08, 0, 4.17]], "born_charges_e": [{"site": "Ag", "mean": 1.12, "tensor": [[0.88, -0.01, -0.09], [-0.01, 1.29, -0.06], [-0.01, -0.03, 1.18]]}, {"site": "As", "mean": 2.93, "tensor": [[2.51, -0.38, -0.1], [0.05, 3.01, 0.24], [-0.2, -0.73, 3.26]]}, {"site": "O1", "mean": -2.17, "tensor": [[-1.23, 0.28, -0.22], [0.62, -2.83, 1.19], [-0.53, 0.99, -2.43]]}, {"site": "O2", "mean": -1.88, "tensor": [[-2.16, 0.01, 0.41], [0.17, -1.47, -0.1], [0.73, -0.19, -2.01]]}], "infrared_active_frequencies_cm-1": [52, 60, 72, 98, 117, 150, 153, 174, 215, 226, 230, 318, 323, 360, 383, 449, 548, 597, 678, 772, 775], "permittivity_that_each_adds": [0.48, 0.06, 0.59, 0.02, 0.52, 0.18, 0.01, 0.37, 0.29, 0.06, 0.0, 0.02, 0.34, 0.02, 0.36, 0.14, 0.16, 0.37, 0.31, 0.12, 0.0], "other_optical_frequencies_cm-1": [], "highest_polar_longitudinal_frequency_cm-1": 810}, "ground_state": {"method": "r²SCAN", "program": "dft", "energy_above_hull_meV_per_atom": 53, "magnetic_order": "none"}, "notes_on_the_results": {"notes": ["Of the 4.43 that the ions add to the mean permittivity, 0.59 comes from the vibration at 72 cm⁻¹ (kinetic energy 54% Ag, 34% As and 12% O), 0.52 from that at 117 cm⁻¹ (49% Ag, 34% As and 17% O) and 0.48 from that at 52 cm⁻¹ (79% Ag and 16% As). The polar vibrations' mean frequency, weighted by what each adds and taken over inverse squares, is 108 cm⁻¹.", "The lowest optical vibration's kinetic energy is 79% Ag and 16% As, and the highest one's 84% O and 16% As."]}, "run_times": {"this_property": ["r²SCAN DFPT Γ-point phonons, permittivity and Born charges with their ground state (8 atoms, 120 k-points, further k-points of its own for the field's response): 57 s on 4 vCPUs (Intel Xeon 6975P-C)."]}}